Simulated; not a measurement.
{"formula": "BaAg2GeSe4", "space_group": "I222", "property": "quasiparticle band gap", "method": {"name": "G₀W₀ from r²SCAN with the DFT code's correction for the incomplete basis, without phonons or spin–orbit coupling, but for the values that name the coupling", "program": "The DFT code, with the basis correction from", "known_error": "In our tests on 29 compounds of Ag, G₀W₀ from r²SCAN with the basis correction and the self-energy's diagonal alone missed 16 measured band gaps by 0.2 eV on average (by 7% in the median) and by 0.4 at worst, and was too wide in 4 and too narrow in 12. It lay from 0.27 eV below to 0.70 eV above the 13 measured optical gaps, which excitons can lower, and differed from them by 9% in the median. Spin–orbit coupling was included in those tests."}, "notes": ["For the gap with spin–orbit coupling, each band edge is moved as the coupling moves it in r²SCAN.", "Coordinates of k are in the reciprocal axes of the conventional cell."], "values": {"band_gap_eV": 1.28, "gap_type": "indirect", "valence_top_at": "zone-boundary point k = (0, 0, 1)", "conduction_bottom_at": "Γ", "least_direct_gap_eV": 1.34, "least_direct_gap_at": "zone-boundary point k = (0, 0, 1)", "numerical_error_eV": 0.25, "quasiparticle_weight_at_valence_top": 0.77, "quasiparticle_weight_at_conduction_bottom": 0.79, "gap_between_the_same_states_in_r²SCAN_eV": 0.52, "gap_between_the_same_states_with_bare_exchange_eV": 6.3, "band_gap_with_spin_orbit_eV": 1.28, "least_direct_gap_with_spin_orbit_eV": 1.35}, "measured": ["Measured: band gap 1.57 eV (298 K, diffuse reflectance).", "Measured: band gap 1.57 eV (orthorhombic)."], "structure": {"cell": {"a": 7.05, "b": 7.276, "c": 8.221}, "sites": [["Ag", "4i", 0, 0, 0.3148], ["Ba", "2b", 0.5, 0, 0], ["Ge", "2d", 0, 0.5, 0], ["Se", "8k", 0.1927, 0.3081, 0.8377]], "relaxed_in": "r²SCAN+rVV10", "starting_structure": "a measured one from the Crystallography Open Database"}, "ground_state": {"method": "r²SCAN+rVV10", "program": "dft", "energy_above_hull_meV_per_atom": 0, "band_gap_eV": 0.39, "magnetic_order": "none"}, "notes_on_the_results": {"notes": ["G₀W₀ starts from r²SCAN without rVV10, whose gap on this structure is 0.42 eV.", "In r²SCAN+rVV10 the conduction-band bottom lies elsewhere, at the zone-boundary point k = (0, 0, 1). G₀W₀ puts the band there 0.06 eV above its own bottom.", "On 64 k-points, with the screening and the empty bands cut off at 100 eV, G₀W₀'s gap is an unconverged 1.00 eV between the final edge states. Extrapolating the mesh, from 32 and 64 points, changes that by +0.01 eV. The DFT code's own correction for the incomplete basis, taken from two further runs on that finer mesh, one without it and one with it and with the program's own choice of bands and screening cutoff, changes it by +0.28 eV. The numerical error is about ±0.25 eV, mostly from the basis. The basis's share of that error isn't measured for this crystal, but is taken as 40% of the correction, and at least 0.25 eV.", "The compact d levels of Ag converge very slowly with the basis in GW, so where they form a band edge, the gap rests on the DFT code's correction for that basis, and may be off by a few tenths of an eV.", "Spin–orbit coupling changes r²SCAN's gap by under 0.02 eV.", "As is usual, this G₀W₀ takes only the self-energy's diagonal, and linearises the quasiparticle equation. The weights Z are from the runs without the basis correction.", "The DFT code gives the quasiparticle levels and their correction for the basis, and our own scripts extrapolate them in k-points and interpolate them onto a denser mesh of k-points."]}, "run_times": {"this_property": ["G₀W₀@r²SCAN quasiparticle energies with their ground state (8 atoms, 32 k-points, 542 bands, 100 eV screening cutoff): 47 s on 4 vCPUs (AMD EPYC).", "G₀W₀@r²SCAN quasiparticle energies with their ground state (8 atoms, 4×4×4 k-mesh, 542 bands, 100 eV screening cutoff): 29 s on 16 vCPUs (AMD EPYC).", "G₀W₀@r²SCAN quasiparticle energies without the basis correction, with their ground state (8 atoms, 4×4×4 k-mesh, 542 bands, 100 eV screening cutoff): 4.8 min on 4 vCPUs (Intel Xeon).", "G₀W₀@r²SCAN quasiparticle energies with the basis correction, with their ground state (8 atoms, 4×4×4 k-mesh, 344 bands, 100 eV screening cutoff): 4.6 min on 4 vCPUs (Intel Xeon).", "r²SCAN single point, 2 runs (8 atoms): 8 s (4×4×4 k-mesh) and 15 s (192 k-points) on 4 vCPUs (AMD EPYC).", "r²SCAN single point with band energies, 2 runs (8 atoms, 108 k-points): 12 s (bands at 4 k-points) and 30 s (bands at 95 k-points) on 4 vCPUs (AMD EPYC).", "r²SCAN+SOC single point with band energies (8 atoms, 4×4×4 k-mesh, with a search for the band edges over many further k-points): 19 s on 16 vCPUs (AMD EPYC).", "Together these used 58 vCPU-minutes."]}}